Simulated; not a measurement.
{"formula": "CoPt2", "space_group": "I4/mmm", "property": "surface energy and work function", "of": {"face": "(0 0 1)", "termination": "Pt, with Co at 1.80 Å beneath it as cut"}, "method": {"name": "r²SCAN on a slab", "program": "dft", "known_error": "In our r²SCAN tests on four faces of Fe and Ni, work functions were 0.25 to 1.0 eV too low, and Fe's mean surface energy matched measurement; other magnets' are untested."}, "notes": ["The slab was started in the crystal's magnetic order, and no other was tried at the face.", "The surface stress is rough: in our test on one face of a metal, it went from 0.8 to 1.9 N/m with the mesh and the thickness.", "The moments are sizes, for each element's outermost atoms, however deep those lie. Each is within a sphere whose radius is about 0.4 of its atom's shortest bond, so a change in that bond at the face changes the value by that alone.", "The cut breaks 54.4 Pt–Pt (2.86 Å) bonds per nm², for the two new faces together.", "The slab is bare and stoichiometric. A learned potential (PET-OMat) chose its cut and starting positions, from which r²SCAN relaxed it. A reconstruction may have been missed, and no other thickness was tried.", "The values leave out spin–orbit coupling.", "The remaining notes are on the crystal's structure and ground state.", "r²SCAN can give a metal moments that are too large, or that the real one lacks, and can choose the wrong order."], "values": {"surface_energy_J_per_m2": 1.62, "work_function_eV": 5.23, "tensile_surface_stress_averaged_over_directions_N_per_m": 2.1, "outer_atoms_move_out_from_slab_middle_A": {"Pt": -0.03}, "moment_within_spheres_of_topmost_atoms_μB": {"Pt": 0.33, "Co": 2.26}, "their_moment_within_spheres_in_the_crystal_μB": {"Pt": 0.31, "Co": 2.26}}, "structure": {"cell": {"a": 2.712, "c": 11.438}, "sites": [["Co", "2a", 0, 0, 0], ["Pt", "4e", 0, 0, 0.3426]], "relaxed_in": "r²SCAN", "starting_structure": "a calculated one from the Alexandria database", "slab": {"atoms": 9, "thickness_A": 17.2, "surface_cell": {"a": 2.71, "b": 2.71, "gamma": 90.0}}}, "ground_state": {"method": "r²SCAN", "program": "dft", "energy_above_hull_meV_per_atom": 0, "magnetic_order": "ferromagnetic"}, "run_times": {"this_property": ["The learned potential PET-OMat, first guess at the structure, which DFT may not use (3 atoms): 8 s on 4 vCPUs (AMD EPYC).", "The learned potential PET-OMat, screening and relaxations of candidate slabs, 3 runs (at most 96 atoms): from 19 s (1 face) to 2.2 min (13 faces) on 16 vCPUs (AMD EPYC), summing to 3.1 min.", "r²SCAN relaxation in a fixed cell, 4 runs (spin-polarised, cell with vacuum): from 14 s (9 atoms, 196 k-points, 5 steps) to 2.8 min (24 atoms, 56 k-points, 8 steps) on 16 vCPUs (AMD EPYC), summing to 5.7 min.", "r²SCAN single point, 4 runs (spin-polarised): from 41 s (6 atoms, 2,500 k-points) to 1.7 min (24 atoms, 100 k-points, cell with vacuum) on 16 vCPUs (AMD EPYC), summing to 5.3 min.", "r²SCAN single point, 4 runs (spin-polarised): from 48 s (9 atoms, 400 k-points, cell with vacuum) to 2.0 min (3 atoms, 4,800 k-points) on 4 vCPUs (AMD EPYC), summing to 5.7 min.", "Together these used 4.2 vCPU-hours.", "These runs were for 4 cuts of its faces together."]}}